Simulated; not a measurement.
{"formula": "BS2", "space_group": "P2_1/c", "property": "surface energy and band edges", "of": {"face": "(1 0 0)", "termination": "S, with 2 S at 0.87 Å beneath it as cut"}, "method": {"name": "r²SCAN+rVV10 on a slab, with HSE06 for the band edges that are marked so", "program": "dft", "known_error": "In our tests on ten faces, ionisation energies were on average 0.4 eV off in HSE06 and 0.8 in r²SCAN, and up to 1.1 and 1.7 too low (MgO), and seven faces' affinities 0.3 and 0.4 eV off on average, and up to 0.9 and 1.2; the surface energy is untested."}, "notes": ["Layers, chains or molecules can stay where the learned potential left them, with forces under the limit, so the outer atoms' moves are unsure.", "The cut breaks no bond between nearest neighbours.", "The slab is bare and stoichiometric. A learned potential (PET-OMat) chose its cut and starting positions, from which r²SCAN+rVV10 relaxed it, with its middle held. A reconstruction may have been missed.", "The remaining notes are on the crystal's structure and ground state.", "The gap in r²SCAN+rVV10 is typically 20 to 30% too narrow, by our tests."], "structure": {"cell": {"a": 6.806, "b": 10.544, "c": 7.683, "beta": 117.68}, "sites": [["B", "4e", 0.02, 0.1344, 0.2516], ["B", "4e", 0.1728, 0.6334, 0.7655], ["S", "4e", 0.0832, 0.1977, 0.759], ["S", "4e", 0.2451, 0.5857, 0.2753], ["S", "4e", 0.245, 0.0329, 0.2728], ["S", "4e", 0.3886, 0.7393, 0.7845]], "relaxed_in": "r²SCAN+rVV10", "starting_structure": "a calculated one from the Materials Cloud three-dimensional crystals database, as copied in the data set Massive Atomic Diversity", "slab": {"atoms": 96, "thickness_A": 24.1, "surface_cell": {"a": 10.54, "b": 7.68, "gamma": 90.0}}}, "values": {"surface_energy_J_per_m2": 0.13, "ionisation_energy_eV": 6.04, "electron_affinity_eV": 3.42, "ionisation_energy_hse06_eV": 6.42, "electron_affinity_hse06_eV": 3.16, "gap_at_face_eV": 2.62, "tensile_surface_stress_averaged_over_directions_N_per_m": 0.0, "outer_atoms_move_out_from_slab_middle_A": {"S": 0.0}}, "ground_state": {"method": "r²SCAN+rVV10", "program": "dft", "energy_above_hull_meV_per_atom": 0, "magnetic_order": "none"}, "run_times": {"this_property": ["The learned potential PET-OMat, first guess at the structure, which DFT may not use (24 atoms): 14 s on 4 vCPUs (AMD EPYC).", "The learned potential PET-OMat, screening and relaxations of candidate slabs, 5 runs: from 76 s (at most 128 atoms, 1 face) to 5.5 min (at most 128 atoms, 12 faces) on 16 vCPUs, summing to 14 min.", "r²SCAN+rVV10 relaxation in a fixed cell, 6 runs (6 k-points, cell with vacuum): from 20 s (48 atoms, 4 steps) to 30 s (96 atoms, 3 steps) on 16 vCPUs (AMD EPYC), summing to 2.5 min.", "r²SCAN+rVV10 single point, 9 runs (cell with vacuum): from 11 s (48 atoms, 6 k-points) to 39 s (96 atoms, 6 k-points) on 16 vCPUs (AMD EPYC), summing to 2.9 min.", "r²SCAN+rVV10 single point, 3 runs (24 atoms, 24 k-points): 13 to 44 s each on 4 vCPUs, summing to 97 s.", "r²SCAN+rVV10 single point with band energies, 3 runs (6 k-points, cell with vacuum): from 37 s (72 atoms, bands at 17 k-points) to 75 s (96 atoms, bands at 14 k-points) on 16 vCPUs (AMD EPYC), summing to 3.0 min.", "r²SCAN+rVV10 single point with band energies, 2 runs (24 atoms, bands at 1 k-point): 13 s (18 k-points) and 15 s (24 k-points) on 4 vCPUs (AMD EPYC).", "HSE06 single point with band energies (24 atoms, 24 k-points, bands at 3 k-points): 31 s on 32 vCPUs (AMD EPYC).", "HSE06 single point, 3 runs (4 k-points, cell with vacuum): from 9.7 min (48 atoms) to 77 min (72 atoms) on 16 vCPUs (AMD EPYC), summing to 2.3 h.", "Together these used 43 vCPU-hours.", "These runs were for 3 cuts of its faces together."]}}